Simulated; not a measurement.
{"formula": "GaO", "space_group": "P4_12_12", "property": "point defect", "of": {"defect": "O vacancy"}, "method": {"name": "DD-RSH-CAM supercell at one k-point, with the atoms held where r²SCAN left them after a search in PBEsol, and corrected for its size", "program": "VASP 6.6.1, with our DFT code for the band gap and the permittivities, and pydefect 0.10.1 for the correction", "known_error": "Seven anion vacancies' levels were 0.2 eV from measured ones on average."}, "notes": ["Charges from +2 to −4 were calculated, in a supercell of 64 atoms whose images lie 10.7 Å apart. There, at one mean-value k-point, away from Γ, VASP relaxed 23 defect structures with PBEsol, and then, with r²SCAN, the best at each charge that the defect held. A relaxation stops, often at its first step in the second functional, once it is predicted to gain under 4 meV more in the first or 8 meV in the second, and that gain is counted. One that runs out of steps may have up to 50 meV left. The size correction (after Kumagai and Oba) uses a static permittivity of 6.7 to 7.2 by axis.", "Only the nearest neighbours are listed, so longer bonds may be left out.", "In our tests on nine oxides of Zn, Cd or main-group metals, DD-RSH-CAM's gap was always wider than the measured one, by 0.7 eV on average. So this gap may be too wide, and levels may lie nearer one edge or both than is given.", "The remaining notes are on the crystal's structure and ground state.", "The crystal lies 61 meV per atom above another structure of this formula, one from our own calculations in space group Pbca.", "The gap in r²SCAN is typically 20 to 30% too narrow, by our tests."], "caution": "Some of these results are doubtful; see the notes after them.", "structure": {"cell": {"a": 5.351, "c": 8.961}, "sites": [["Ga", "8b", 0.0532, 0.1641, 0.1523], ["O", "8b", 0.0587, 0.7375, 0.4604]], "relaxed_in": "r²SCAN", "starting_structure": "a calculated one from the Alexandria database"}, "values": {"host_band_gap_eV": 6.09, "stable_charges": [2, 0, -1, -2], "transition_levels": [{"charges": "+2/0", "above_valence_band_eV": 2.36, "below_conduction_band_eV": 3.73}, {"charges": "0/-1", "above_valence_band_eV": 4.89, "below_conduction_band_eV": 1.21}, {"charges": "-1/-2", "above_valence_band_eV": 5.31, "below_conduction_band_eV": 0.79}]}, "ground_state": {"method": "r²SCAN", "program": "our DFT code", "energy_above_hull_meV_per_atom": 61, "magnetic_order": "none"}, "notes_on_the_results": {"notes": ["VASP then ran DD-RSH-CAM on seven of the defect's structures and on the perfect cell, with the atoms held. Those are the states that were stable in r²SCAN or might become so, and the hybrid hasn't tested any other charge. The valence-band top is the perfect cell's highest level, moved by r²SCAN's step from its k-point to the true top, and the gap of 6.1 eV is DD-RSH-CAM's by our DFT code. DD-RSH-CAM's share of exact exchange falls from 100% at short range to 27% at long range, which is the inverse of the crystal's electronic permittivity, and is half way between at 0.4 Å.", "As the Fermi level rises through the gap, the defect's charge goes from +2 to 0, then −1, then −2. (+2/0) lies 2.36 eV above the valence-band top and 3.73 eV below the conduction-band bottom. It takes more than one electron at once (negative U), and there the charge +1 lies 0.30 eV higher. (0/−1) lies 4.89 eV above the valence-band top and 1.21 eV below the conduction-band bottom. (−1/−2) lies 5.31 eV above the valence-band top and 0.79 eV below the conduction-band bottom.", "Counting from the valence-band top, the study from r²SCAN's energies, in HSE06's gap of 4.9 eV, has (+2/0) at 1.42 eV; (0/−1) at 3.77 eV; (−1/−2) at 4.13 eV. That puts (+2/0) 3.45 eV, (0/−1) 1.09 eV and (−1/−2) 0.73 eV below HSE06's conduction-band bottom.", "At a charge of 0, its 3 nearest Ga (at first 1.86 to 1.92 Å away) move by 0.1 to 0.4 Å inwards. At a charge of −1, with one unpaired electron and 45% of the atoms' spin on two Ga, its 3 nearest Ga (at first 1.86 to 1.92 Å away) move by 0.1 to 0.5 Å inwards. At a charge of −2, its 3 nearest Ga (at first 1.86 to 1.92 Å away) move by 0.1 to 0.5 Å inwards. At a charge of +2, one Ga atom nearby moves 1.0 Å away from the site, and then has 3 O at 1.83 to 2.19 Å, while one other Ga atom moves 0.6 Å away from the site.", "At a charge of −4, DD-RSH-CAM leaves a force of 1.1 eV/Å, net of any in the perfect cell, on an atom of a localised state that misses being stable by 0.39 eV, so that state might gain up to some tenths of an eV by relaxing."]}, "run_times": {"this_property": ["Our DFT code, r²SCAN DFPT permittivity and Born charges with their ground state (16 atoms, 36 k-points, further k-points of its own for the field's response): 14 s on 16 vCPUs (AMD EPYC).", "Our DFT code, RPA@r²SCAN dielectric matrix at one q-point with its ground state (16 atoms, 2 k-points, 1,070 empty bands, 150 eV screening cutoff): 16 s on 16 vCPUs (Intel Xeon).", "Our DFT code, DD-RSH-CAM single point (16 atoms, 32 k-points): 54 s on 16 vCPUs (Intel Xeon).", "Our DFT code, DD-RSH-CAM's screened stand-in single point with band energies (16 atoms, 32 k-points, bands at 2 k-points): 62 s on 16 vCPUs (Intel Xeon).", "Our DFT code, r²SCAN single point (16 atoms, 36 k-points): 9 s on 4 vCPUs (Intel Xeon).", "Our DFT code, HSE06 single point with band energies (16 atoms, 32 k-points, bands at 2 k-points): 55 s on 16 vCPUs (Intel Xeon).", "Our DFT code, r²SCAN single point with band energies (16 atoms, 72 k-points, bands at 4 k-points): 16 s on 4 vCPUs (Intel Xeon).", "Our DFT code, r²SCAN DFPT Γ-point phonons, permittivity and Born charges with their ground state (16 atoms, 36 k-points, further k-points of its own for the field's response): 52 s on 16 vCPUs (AMD EPYC).", "pydefect, finite-size charge corrections, 31 runs: 2 to 3 s each on 4 vCPUs (AMD EPYC), summing to 67 s.", "Its runs, timed or not, include those on the perfect crystal, and the semilocal search for the defect's structures."]}}